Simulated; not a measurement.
{"formula": "Ti2Ta2C3", "space_group": "C2/m", "property": "barrier to an atom's migration", "of": {"atom": "C", "mechanism": "interstitial", "path": "the easiest"}, "method": {"name": "r²SCAN in a supercell, on paths from nudged elastic bands in the learned potential PET-MAD", "program": "The DFT code, with UPET 0.3.1 and ASE 3.30 for the paths", "known_error": ""}, "notes": ["The barrier is the least energy, above the lowest form of one isolated interstitial, at which the hops that were found join into an endless path. The energy to make the interstitial, its binding to other defects, and zero-point motion are left out.", "The supercell has 63 atoms and repeats every 9.4 Å, with the crystal's lattice held. The interstitial is neutral, since the crystal is a metal.", "The potential's own figures, the hops' lengths and the size corrections come from structures that the learned potential PET-MAD relaxed and DFT didn't. The potential was trained on r²SCAN.", "Each energy has its own size correction, for the strain between the defect and its periodic copies, which the potential finds in a cell of 315 atoms.", "The search follows a limited number of forms and hops, and can miss a lower path.", "Fixed settings of the search for hops, unless a run says otherwise: BFGS relaxes the defect's forms to 0.015 eV/Å or for 150 steps, whichever comes first. Each hop is first relaxed halfway along, in up to 5 of the roomiest ways past the atoms in between. Only hops that may bear on a barrier, and a few more, get a band, by one of those ways. Another way gets one only if its middle lies below that band's top, so a lower way can be missed. A band starts with 5 to 9 images between its ends, and has springs of 1 eV/Å² and the improved tangent. FIRE moves it to 0.3 eV/Å or for 25 steps, and then, with its top image climbing and looser limits for the others, to 0.04 eV/Å or for 80 steps. A band that passes a resting place is split there. A top image that hasn't settled is then moved on its own, by BFGS. A hop is given up if its ends relax to other places, if over 0.12 eV/Å is left on its top image, or if an atom jumps over 2.2 Å between images. In a larger cell BFGS relaxes each form and saddle to 0.01 eV/Å or for 110 steps, with a saddle kept from moving along its unstable mode, or along its band if none is found. It counts as lost there if its fastest atom's distance to one of its 4 nearest neighbours changes by over 0.3 Å. Any band still running 120 minutes into the search is stopped, and so is any relaxation at 180 minutes.", "Fixed settings of the denser bands in PET-MAD: up to 12 hops that still have no saddle, and may decide the easiest path or the barrier that was asked for, get such bands from two starts, and keep the lower. Those have 7 to 35 images between their ends, whatever number the run has set, and springs of 5 eV/Å². FIRE moves them whole for up to 250 steps, and only then do their top images climb, by BFGS. They are given up 220 minutes into the search, and in this potential the search's other two limits on time are 180 minutes longer than usual.", "Fixed settings of DFT's correction of a hop: it takes up to 10 quasi-Newton steps, which start from the potential's force constants and move no atom over 0.2 Å. They end once the next is predicted to change the energy by under 0.02 eV, or 0.06 after the last that is allowed, and that change is added. A saddle whose first forces reach 0.15 eV/Å (rms) is also tested by a step off it, if any step is left.", "The values leave out spin–orbit coupling."], "caution": "Some of these results are doubtful; see the notes after them.", "values": {"barrier_eV": 3.84, "path_crosses_the_crystal": "in the bc plane", "hops_calculated_in_DFT": [{"between": "two like interstitial sites", "atoms_move_in_step": false, "atoms_move_by_Å": [5.38, 3.08], "saddle_above_the_lowest_form_eV": 3.84}, {"between": "two like interstitial sites", "length_Å": 3.12, "direction": "along b", "saddle_above_the_lowest_form_eV": 3.84}, {"between": "two like interstitial sites", "atoms_move_in_step": false, "atoms_move_by_Å": [5.38, 3.14], "saddle_above_the_lowest_form_eV": 4.71}], "neighbours_of_the_atom_that_moves_farthest": {"at_the_limiting_saddle": "2 Ti at 1.90 Å and 4 Ta at 2.58 Å", "nearest_other_atom_there": "C at 2.75 Å", "nearest_Ti_there_had_they_not_moved": "1.72 Å"}, "size_correction_in_the_barrier_eV": -0.09, "by_the_learned_potential_alone": {"barrier_eV": 3.44, "energies_along_the_limiting_hop_without_size_correction_eV": [0.0, 0.23, 1.19, 2.34, 3.19, 3.53, 3.48, 2.97, 1.98, 0.77, 0.05, 0.0, 0.36, 1.56, 2.69, 3.21, 3.3, 3.05, 3.0, 2.92, 2.41, 1.4, 0.37, 0.05, 0.45, 1.51, 2.47, 2.92, 2.97, 3.05, 3.3, 3.21, 2.71, 1.63, 0.46, 0.01, 0.0], "limiting_hop_bows_by_Å": 1.8}}, "structure": {"cell": {"a": 10.37, "b": 3.117, "c": 5.326, "beta": 101.69}, "sites": [["Ti", "4i", 0.1375, 0, 0.3663], ["Ta", "4i", 0.377, 0, 0.1182], ["C", "2a", 0, 0, 0], ["C", "4i", 0.2496, 0, 0.7477]], "relaxed_in": "r²SCAN", "starting_structure": "a calculated one from the Alexandria database"}, "ground_state": {"method": "r²SCAN", "program": "dft", "energy_above_hull_meV_per_atom": 21, "magnetic_order": "none"}, "notes_on_the_results": {"notes": ["As the potential relaxes it, without DFT, the interstitial is at (0.50, 0.00, 0.50), with 2 Ta at 2.12 Å and 4 Ti at 2.22 Å.", "The path passes a resting place that DFT didn't calculate, and that the potential, on a structure that it alone relaxed, puts within 0.05 eV of the lowest form. If DFT had it lower than that form, the barrier would be higher by the difference.", "In the potential, and before any correction for the cell's size, the limiting hop has a resting place on the way, 3.53 eV below the saddle.", "On the potential's interstitial and saddle, r²SCAN found forces of 0.20 eV/Å (rms). Relaxing them in r²SCAN moved atoms by up to 0.04 Å. That took 1 step for the interstitial and 1 step for the saddle.", "Of 19 candidate hops, the potential has a finished band for 7. The search dropped 11 of the 19 beforehand, for lying over about 5 eV halfway or for sliding to another resting place. With no correction for the cell's size, it has the limiting hop's top at 3.53 eV. The lowest hops that this calculation left to the potential are one in which 2 atoms move, but not in step, by 3.14 and 3.08 Å, with its top at 3.99 eV; one in which 2 atoms move, but not in step, by 4.42 and 3.08 Å, at 3.99 eV by a path that bows 2.2 Å; another in which 2 atoms move, but not in step, by 4.42 and 3.08 Å, at 3.99 eV by a path that bows 2.2 Å. Those with no finished band include one in which 2 atoms move, by 5.32 and 3.08 Å, whose roughly relaxed middle lies at 4.95 eV.", "Joining hops into one network in all three directions takes 4.70 eV, by a calculation that rests partly on structures which only the potential relaxed.", "The potential's own barrier is rough, as any over 3 eV is, since a potential learns few cells that are so squeezed.", "In the supercell the potential has 3.53 eV for the saddle that limits its own easiest path, and on the same structures, with no atom moved, a second potential, PET-OMat, has 3.60 eV."]}, "run_times": {"this_property": ["The learned potential PET-MAD, relaxations and nudged elastic bands for an interstitial's hops, then single points of the smaller cell in PET-OMat (64 atoms, at least 7 paths, minima and saddles relaxed again with 316 atoms): 2.8 h on 16 vCPUs (AMD EPYC).", "The learned potential PET-MAD, finite-difference Hessian to precondition DFT's steps, 4 runs (64 atoms): 74 to 85 s each on 4 vCPUs (AMD EPYC), summing to 5.3 min.", "r²SCAN single point, 11 runs (64 atoms, 72 k-points): 30 s to 1.7 min each on 16 vCPUs (AMD EPYC), summing to 10 min.", "Together these used 48 vCPU-hours."]}}